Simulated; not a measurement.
{"defect": "a dangling bond on Si, backed by three Si", "passivant": "H", "place": "0.8 Å into the Si from interface 2, Si(001) under SiO₂", "stack": "SiO₂ on Si(001)", "series": ["one dangling bond's passivants (at H137, a dangling bond on Si, backed by three Si) in a stack of SiO₂ on Si(001), by the passivant", "H on the dangling bonds in a stack of SiO₂ on Si(001)"], "model": "The clean cell has 258 atoms and is 12.2 × 12.2 Å in the plane. It repeats 18 Å of Si and 12 Å of amorphous SiO₂, with no vacuum. In the plane the Si has r²SCAN's lattice constant (a = 5.444 Å). The film is one small, fully bonded network of about 2.3 g/cm³, which stands in for the glass. The channel's atoms with one, two and three bonds to O number 2, 6 and 2 at interface 1, and 4, 5 and 2 at interface 2. The cell is one of 48 networks that were annealed by switching bonds under a model of springs, with six H atoms on chosen sorts of site. The learned potential PET-MAD relaxed the lowest, and r²SCAN chose among eight for a low energy, a clean gap, a small field in the channel and a usual density. The cell was aged until 47 anneals and pushes with PET-MAD proposed nothing that r²SCAN put 0.01 eV lower. r²SCAN then relaxed its atoms and its period. A real interface has many local structures, and this is only one.", "method": "Plane-wave PAW DFT in our DFT code, with waves that fade out about a cutoff of 510 eV and end at 561, the one k-point (¼, ¼, ¼) and 0.01 eV of Gaussian smearing. The meta-GGA r²SCAN and the screened hybrid HSE06 each relaxed all the atoms, at a fixed lattice. The learned potential PET-MAD, which knows no charge, relaxed 11 starts of the bare defect and 13 with the passivant, and proposed their forms. Rough neutral single points, and then the relaxed states' orbitals, suggested which charges could be stable with the Fermi level between about -1.6 and 2.7 eV on HSE06's scale below. No charge past ±4 was tried, nor past ±2 in a cell that differs from the clean one only by an O atom or an added H. r²SCAN relaxed the likeliest forms, and any that were built by rule, with the charge +1, 0 or −1 when bare and 0 with the passivant. In each charge that the passivated one held, it also relaxed any new form among the lowest two that another learned potential found from those forms and 32 or more distortions. HSE06 relaxed the lowest of them, and further starts. Each charge's lowest state was then solved again with a free spin and a search for lower electronic states. A charge counts only if it stays at the defect, and its periodic images are removed by this study's own solution of Komsa and Pasquarello's model for layered dielectrics. The single points are only of the charges that HSE06 holds. So small a cell can't show a shallow level. A layer's band edges are calculated apart, in the same functional on a k-mesh, and lined up by the potential at its inner atoms. They are the bulk material's, and lack a thin layer's confinement, though a monolayer's are those of the lone sheet. A crystal's have r²SCAN's shift from spin–orbit coupling, which nothing else has, and a glass's lie in the tails of its bands. No energy has vibrations or temperature.", "known_errors": "Against 10 measured activation energies of H₂'s reaction with dangling bonds and of the H's loss, with zero-point terms, HSE06 was 0.35 eV off on average (16% of their size). That missed our marks, but beat predicting no change between like cases. The others' mean misses were: HISS 0.36 eV (17%), r²SCAN 0.39 eV (18%). At the Si and Ge of a channel, its barriers counted from H₂ in the gas were on average 0.33 eV too low (21%), and its energies to free an H atom 0.48 eV too high (18%). Some of the measured barriers count from H₂ dissolved in the oxide, which could move that first error by 0.1 eV (6%) either way. Those are all in Si, SiGe, SiC or SiO₂, and no other material's, passivant's or step's energy was checked. r²SCAN's anharmonic X–H stretches were on average 2.6% from 12 measured ones, some of them on free surfaces. That failed our check, as it did no better between like cases than predicting no change. Against 10 measured levels of dangling bonds at Si and SiC under SiO₂, HSE06 was 0.58 eV off on average (28% of the gap). That failed our check, as it did no better between like cases than predicting no change. On Si its +1/0 levels were on average 0.31 eV too low (28%), and its 0/−1 levels 0.13 eV too high (12%). On SiC those of a C adatom over a second-layer C, which may not be the measured centre, were 2.01 eV too high (62%). Against 46 measured levels of main-group defects in bulk crystals, placed in the middle of such stacks' channels, HSE06 gave a value for 43, and was 0.13 eV off on average (7% of the gap). That missed our marks, but beat predicting no change between like cases. Against 24 measured levels of transition metals placed likewise, HSE06 was 0.18 eV off on average (13% of the gap). That passed our check. Against 9 measured levels in insulators, which are less surely assigned, HSE06 gave a value for 7, and was 0.54 eV off on average (8% of the insulator's calculated gap), mostly too low. That missed our marks, but beat predicting no change between like cases. Against 36 measured valence offsets at insulators, HSE06 was 0.73 eV off on average (36% of their size), mostly too low. That missed our marks, but beat predicting no change between like cases. HSE06's isotropic hyperfine couplings were a median of 22% from 9 measured ones. That missed our marks, but beat predicting no change between like cases. This stack's HSE06 barrier for holes from Si into amorphous SiO₂, as a mean over its interfaces, is 0.74 eV (17%) under the median of 4 laboratories' measurements. This stack's HSE06 barrier for electrons from the valence edge of Si into amorphous SiO₂, as a mean over its interfaces, is 0.49 eV (12%) under the median of 2 laboratories' measurements. A 4×4 k-mesh moved r²SCAN's formation energies of seven defects by up to 0.03 eV (about 1%) in a stack on Si that is 12 Å wide, and a Si vacancy's by 0.18 eV (about 5%) in one of 11 Å. The search for forms had one round unless the method says two, and it can miss a lower one, above all in a glass. After one round, a harder search put some charge over 0.1 eV lower in r²SCAN in 18 of 70 random defects, by 0.55 eV on average (19% of those formation energies) and up to 1.3. After two, a third round did so in 8 of 50 others, by 0.47 eV on average (23% of those formation energies) and up to 1.0. A state with fewer than two unpaired electrons had our DFT code's light search for lower electronic states, and its standard one lowered none of 180 such states. In 139 defects, VASP's r²SCAN levels on the same structures differed by 0.02 eV on average (0.8% of the first layer's HSE06 gap). In 73 cases drawn at random, a wider search from another seed found a passivated form over 0.1 eV lower in r²SCAN for 21, by up to 3.44 eV (74% of its binding energy). In 69 cases, VASP's r²SCAN binding energy on the same structures differed by 0.03 eV on average (0.5%).", "notes": ["The passivated site is the clean stack's own, which was built round this H.", "In each charge the search preferred forms in which the passivant stays as a cap on that atom. One with other bonds can be lower.", "The lone interstitial: In HSE06's charge +1 it brings the new bonds Si79–H259 and Si81–H259. In HSE06's charge −1 it brings the new bond Si79–H259.", "Bare: At a level outside the gap of Si, one of the two charges would in time give its carrier to those bands. It stays at the defect here, since this thin cell's gap is wider or its own atoms hold it.", "With the passivant: No other charge was run, as no form had an orbital at the defect that could take one in that range. This cell can't show a shallow level.", "The interstitial H that some binding energies count from isn't at the named place in every charge. In HSE06 its charge −1 lies 8.9 Å into the Si."], "conventions": "Edges, levels and orbitals count from each functional's own valence edge of Si, where that layer comes nearest to the bare defect, though a lone interstitial inside that layer counts from the edge at its own place. A built-in field makes that edge vary with depth, which moves any energy that changes the charge. A binding energy is what it takes to remove the passivant, and a reaction energy is negative where passivation gives energy off. An energy at an edge or at mid-gap has the Fermi level there in Si, and each defect in its lowest held charge. Atoms keep their numbers in the clean stack, added ones follow those, and z runs across the layers. Each near atom is at its periodic image nearest the defect, so a bond may cross the cell's edge. An IAO charge is an atom's charge in our DFT code's intrinsic atomic orbitals.", "band_edges_eV": {"HSE06": {"Si": {"valence": 0.0, "conduction": 1.13}, "amorphous SiO₂": {"valence": -3.86, "conduction": 3.61}}, "HISS": {"Si": {"valence": 0.0, "conduction": 1.41}, "amorphous SiO₂": {"valence": -4.38, "conduction": 4.17}}, "TASK": {"Si": {"valence": 0.0, "conduction": 1.0}, "amorphous SiO₂": {"valence": -3.65, "conduction": 4.84}}, "r²SCAN": {"Si": {"valence": 0.0, "conduction": 0.76}, "amorphous SiO₂": {"valence": -3.27, "conduction": 3.1}}, "G₀W₀ from HSE06, in the bulk crystal, on HSE06's scale, with no like correction to the defect's levels": {"known_error": "G₀W₀'s edges aren't shown to be better than the hybrids'. It has no vertex terms or vibrations, its gap of Si is 1.41 eV, or 26% over the 1.12 measured at room temperature, and a start from r²SCAN made seven crystals' gaps 6 to 15% narrower.", "Si": {"valence": -0.55, "conduction": 0.86}}}, "binding_energy_eV": {"against a free H atom": {"with both in charge 0": {"HSE06": 3.41, "HISS": 3.48, "r²SCAN": 3.42}, "at the valence edge": {"HSE06": 3.41, "HISS": 3.48, "r²SCAN": 3.42}, "at mid-gap": {"HSE06": 3.41, "HISS": 3.48, "r²SCAN": 3.42}, "at the conduction edge": {"HSE06": 3.11, "HISS": 3.22, "r²SCAN": 3.24}}, "against interstitial H, as found at one place 7.1 Å into the Si": {"at the valence edge, where HSE06 gives that the charge +1": {"HSE06": 2.01, "r²SCAN": 2.14}, "at mid-gap, where HSE06 gives that the charge +1": {"HSE06": 2.57, "r²SCAN": 2.51}, "at the conduction edge, where HSE06 gives that the charge −1": {"HSE06": 2.17, "r²SCAN": 2.35}}}, "reaction_energy_at_mid-gap_eV": {"exchanging atoms with H₂ molecules": {"HSE06": -1.15, "HISS": -1.22, "r²SCAN": -1.09}}, "effect on the gap of Si": {"bare, it has a deep level in the gap; with the passivant, it is neutral across the gap": ["HSE06", "HISS", "r²SCAN"]}, "lowest_held_charges_as_the_Fermi_level_rises_through_that_gap": {"bare": {"HSE06": ["0", "−1"], "HISS": ["0", "−1"], "TASK": ["0", "−1"], "r²SCAN": ["0", "−1"]}, "passivated": {"HSE06": ["0"], "HISS": ["0"], "r²SCAN": ["0"]}}, "charge_transition_levels_eV": {"bare": {"+1/0": {"HSE06": -0.12, "HISS": -0.03, "TASK": -0.43, "r²SCAN": -0.35}, "0/−1": {"HSE06": 0.82, "HISS": 1.15, "TASK": 0.63, "r²SCAN": 0.58}}, "passivated": "No deep level was found."}, "agreement_of_the_functionals": {"spread_of_the_binding_energy_at_mid-gap": "0.07 eV, or 2% of HSE06's binding energy", "all_give_the_reaction_with_the_elements_one_sign": true, "all_give_one_effect_on_the_gap": true}, "bare_at_mid-gap_in_HSE06": [{"charge": "0", "net_spin_moment_mu_B": 1, "atoms": [{"atom": "Si1", "bonds_angstrom": {"Si11": 2.317, "Si13": 2.345, "Si9": 2.43}, "bond_angles_degrees": [102.6, 105.5, 113.6], "iao_charge": -0.03, "iao_charge_in_the_clean_stack": 0.08}], "largest_move_of_a_host_atom_angstrom": {"within 5 Å": 0.06, "beyond": 0.03}, "hirshfeld_spins": {"Si1": 0.57}, "hyperfine_couplings_MHz": [{"atom": "Si1", "isotope": "Si-29", "isotropic": -305.8, "principal_values": [-441.0, -239.9, -236.6]}, {"atom": "Si29", "isotope": "Si-29", "isotropic": -36.1, "principal_values": [-41.9, -33.8, -32.6]}, {"atom": "Si30", "isotope": "Si-29", "isotropic": -28.0, "principal_values": [-32.9, -26.0, -25.0]}, {"atom": "Si9", "isotope": "Si-29", "isotropic": -12.2, "principal_values": [-24.9, -6.6, -5.1]}], "localised_orbitals": [{"eV": -0.37, "spin": "up", "filling": 1.0, "share_on_the_near_atoms": 0.46, "largest_shares": {"Si1": 0.24, "Si13": 0.04}}, {"eV": 1.12, "spin": "down", "filling": 0.0, "share_on_the_near_atoms": 0.7, "largest_shares": {"Si1": 0.38, "Si9": 0.06}}], "included_correction_for_periodic_images_eV": 0.0}], "passivated_in_HSE06": [{"charge": "0", "net_spin_moment_mu_B": 0, "atoms": [{"atom": "Si1", "bonds_angstrom": {"H137": 1.484, "Si11": 2.33, "Si13": 2.356, "Si9": 2.431}, "bond_angles_degrees": [102.0, 105.0, 110.5, 111.2, 112.0, 115.3], "iao_charge": 0.08, "iao_charge_in_the_clean_stack": 0.08}, {"atom": "H137", "bonds_angstrom": {"Si1": 1.484}, "iao_charge": -0.06, "iao_charge_in_the_clean_stack": -0.06}], "distances_across_the_defect_angstrom": {"Si1–H137": 1.48}, "largest_move_of_a_host_atom_angstrom": {"within 5 Å": 0.0, "beyond": 0.0}, "included_correction_for_periodic_images_eV": 0.0, "near_atoms_angstrom": {"H137": [0.2, 0.12, -0.71], "Si1": [-0.2, -0.12, 0.71], "Si11": [-0.01, 1.85, 1.94], "Si13": [1.19, -1.59, 1.91], "Si9": [-2.54, -0.73, 0.86], "O227": [2.12, -0.62, -2.24], "O234": [1.65, -2.94, -0.96], "O190": [1.76, 2.04, -2.3], "O188": [-3.25, -1.34, -0.5], "Si173": [2.85, 0.84, -2.06], "O184": [-1.55, 3.27, -0.53], "Si10": [-0.38, 3.66, 0.59], "O178": [3.54, 1.01, -0.6], "Si171": [1.93, -2.24, -2.39], "Si30": [-0.52, -2.25, 3.4], "O206": [-3.09, 1.73, -2.1], "Si29": [-1.86, 1.53, 3.35], "Si19": [-2.45, -2.63, 2.18], "Si18": [-3.69, 0.95, 2.0]}}], "hydrogen's_vibrations_in_r²SCAN": {"charge": "0", "stretches_with_only_that_bond's_atoms_moving_per_cm": [{"bond": "Si1–H137", "length_angstrom": 1.484, "with_H": {"harmonic": 2217, "anharmonic_fundamental": 2152}, "with_D": {"harmonic": 1595, "anharmonic_fundamental": 1561}}], "harmonic_modes_of_its_H_with_all_other_atoms_held_per_cm": [574, 618, 2182], "their_zero_point_energy_eV": {"H": 0.209, "D": 0.148}}, "run_times": ["r²SCAN relaxation in our DFT code, 33 runs (257 to 259 atoms): 63 to 439 s each on 16 vCPUs (AMD EPYC, Intel Xeon).", "search of the defect's forms with the learned potential PET-MAD, 4 runs (257 to 259 atoms): 267 to 471 s each on 16 vCPUs (AMD EPYC).", "r²SCAN single point with a search for lower states in our DFT code, 8 runs (257 to 259 atoms): 106 to 240 s each on 16 vCPUs (AMD EPYC).", "r²SCAN rough single points on the proposed forms in our DFT code, 6 runs (257 to 259 atoms): 17 to 117 s each on 16 vCPUs (AMD EPYC).", "HSE06 relaxation in our DFT code (258 atoms): 20 s on one H100.", "HSE06 single point with a search for lower states in our DFT code, 7 runs (257 to 259 atoms): 32 to 40 s each on one H200.", "HSE06 relaxation in our DFT code, 3 runs (257 atoms): 241 to 579 s each on 16 vCPUs (AMD EPYC).", "HSE06 single point with a search for lower states in our DFT code (257 atoms): 35 s on one H100.", "HISS single point with a search for lower states in our DFT code, 5 runs (257 to 258 atoms): 51 to 61 s each on one H200.", "TASK single point with a search for lower states in our DFT code, 4 runs (257 to 258 atoms): 103 to 193 s each on 16 vCPUs (AMD EPYC).", "relaxations with a learned potential, and not DFT, 7 runs (258 to 259 atoms): 4 to 9 s each on one shared H100.", "HSE06 relaxation in our DFT code, 5 runs (258 to 259 atoms): 16 to 38 s each on one H200.", "r²SCAN displacements of hydrogen in our DFT code (258 atoms): 306 s on 16 vCPUs (AMD EPYC).", "r²SCAN relaxation in our DFT code, 2 runs (259 atoms): 13 to 16 s each on one H200."]}